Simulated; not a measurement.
{"formula": "YBiTe3", "space_group": "P2_1/m", "property": "relaxed structure and formation energy", "method": {"name": "r²SCAN+rVV10", "program": "dft"}, "notes": ["A learned potential took the relaxation's first steps, and DFT finished it. No distortion of lower symmetry was looked for, except any that an order of spins or orbitals brings, so the crystal may be unstable against one.", "The values with spin–orbit coupling rest on a further run, with no atom moved. All the others leave it out. In our tests on four compounds of Pb, formation energies lay 0.12 eV per atom below measured enthalpies on average without the coupling, and 0.03 below with it.", "The hull is built from a list of measured and predicted phases of these elements, in the same method. Most of those were relaxed by a learned potential and then loosely by DFT, which in a few left the potential's cell as it was.", "In our tests the cohesive energies of 22 transition metals missed by 0.4 eV per atom on average, and a compound carries its elements' errors in proportion.", "Without spin–orbit coupling, which lowers free atoms of Tl, Pb, Bi and Po, the cohesive energy is too high.", "A label such as Te1 counts that element's sites, in the structure's order.", "The formation energy is relative to hcp Y (ferromagnetic in r²SCAN+rVV10, unlike the real metal; the moments lower that metal by about 40 meV per Y atom), rhombohedral Bi and trigonal Te.", "Its two gaps alone don't show whether spin–orbit coupling has inverted the bands.", "Without spin–orbit coupling, the gap in r²SCAN+rVV10 of a compound of Pb, Bi or Po can be far wider than the real one, as it is in PbTe and Bi₂Te₃.", "With spin–orbit coupling a gap in r²SCAN+rVV10 is usually too narrow, unless the bands are inverted, so it needn't be nearer the real one than the gap without."], "structure": {"cell": {"a": 7.573, "b": 4.362, "c": 11.111, "beta": 101.67}, "sites": [["Y", "2e", 0.2341, 0.25, 0.4897], ["Bi", "2e", 0.3564, 0.25, 0.8558], ["Te", "2e", 0.5407, 0.25, 0.3454], ["Te", "2e", 0.7558, 0.25, 0.9869], ["Te", "2e", 0.9704, 0.25, 0.6698]], "relaxed_in": "r²SCAN+rVV10", "before_relaxation": {"source": "a calculated one from the Alexandria database", "space_group": "P2_1/m", "cell": {"a": 7.663, "b": 4.401, "c": 11.373, "beta": 102.19}, "sites": [["Y", "2e", 0.2329, 0.25, 0.4903], ["Bi", "2e", 0.3622, 0.25, 0.8515], ["Te", "2e", 0.5393, 0.25, 0.3487], ["Te", "2e", 0.7535, 0.25, 0.9957], ["Te", "2e", 0.9734, 0.25, 0.6664]]}}, "values": {"formation_energy_eV_per_atom": -0.944, "energy_above_hull_meV_per_atom": 32, "cohesive_energy_eV_per_atom": 3.82, "band_gap_eV": 1.23, "gap_is_direct": false, "least_direct_gap_eV": 1.34, "density_g_per_cm3": 6.29, "volume_Å3_per_atom": 35.95, "magnetic_order": "none", "formation_energy_with_spin_orbit_eV_per_atom": -0.897, "band_gap_with_spin_orbit_eV": 0.34, "least_direct_gap_with_spin_orbit_eV": 0.64, "dimensions_of_bonding": 3, "is_polar": false, "nearest_neighbours_Å": {"Bi–Te": 3.02, "Y–Te": 3.03}, "neighbours": {"Y": "6 Te at 3.03 to 3.12 Å [YTe₆ octahedron, angles 86 to 93°]", "Bi": "6 Te at 3.02 to 3.33 Å [BiTe₆ octahedron, uneven bonds, angles 82 to 95°]", "Te1": "3 Y (1 at 3.08 and 2 at 3.12 Å) and 2 Bi at 3.33 Å", "Te2": "3 Bi (2 at 3.02 and 1 at 3.08 Å)", "Te3": "3 Y (2 at 3.03 and 1 at 3.10 Å) and 1 Bi at 3.22 Å"}, "shortest_distances_of_other_pairs_Å": {"Y–Bi": 3.98}, "lowest_mixture_of_other_formulas": [{"formula": "Bi2Te3", "space_group": "R-3m", "share_of_atoms": 0.5, "formation_energy_eV_per_atom": -0.268, "structure_is_from": "the Materials Project"}, {"formula": "Y2Te3", "space_group": "Fddd", "share_of_atoms": 0.5, "formation_energy_eV_per_atom": -1.685, "structure_is_from": "the Materials Project"}], "energy_above_that_mixture_meV_per_atom": 32}, "measured": ["Measured on YBiTe3 (Bi2Te2S type, R-3m): density 6.7 g/cm³ (X-ray density).", "Measured on YBiTe3 (Bi2Te2S type, R-3m): density 6.78 g/cm³ (directly measured density)."], "notes_on_the_results": {"notes": ["Through its 6 Te, Y shares a face with 1 Bi, edges with 6 Y, and corners with 6 Bi. Through its 6 Te, Bi shares a face with 1 Y, edges with 4 Bi, and corners with 6 Y.", "Another structure of this formula, one from the Materials Project in space group R3m, lies 6 meV per atom below the crystal. That structure has a formation energy of −0.951 eV per atom and 34.4 Å³ per atom, and is listed with 5 atoms in its primitive cell. On its own mesh of k-points, that structure's gap is 1.2 eV in r²SCAN+rVV10.", "The relaxed crystal is itself among the listed phases, one from Alexandria.", "No moments survive from a start with parallel spins.", "The band gap is indirect, from a point near k = (0.03, 0.06, −0.5) to a point near k = (0.25, 0, −0.22). At their nearest, the two edges' k-points lie 0.28 Å⁻¹ apart. The least direct gap lies at Γ. Here k is in the reciprocal axes of the conventional cell."], "on_the_method": {"known_error": "On compounds with a large volume per atom in our tests, it missed measured formation enthalpies by 0.06 eV per atom and volumes by 1.7% on average. Its competing phases and elements may have used any of our builds. Put on one zero, their energies agreed within 0.13 meV per atom in nine of ten, but about one magnetic run in fifty ended in another state."}}, "run_times": {"relaxation_and_ground_state": ["The learned potential PET-MAD, first guess at the structure, which DFT may not use (10 atoms): 10 s on 4 vCPUs (AMD EPYC).", "r²SCAN+rVV10 single point, 2 runs (10 atoms): 4 s (18 k-points) and 13 s (24 k-points, spin-polarised) on 4 vCPUs (AMD EPYC).", "r²SCAN+rVV10 relaxation, 2 runs (10 atoms): 11 s (24 k-points, 9 steps) and 14 s (120 k-points, 5 steps) on 16 vCPUs (AMD EPYC).", "r²SCAN+rVV10 single point with band energies, 3 runs (10 atoms, 30 k-points): from 7 s (bands at 44 k-points) to 9 s (bands at 41 k-points) on 16 vCPUs (AMD EPYC), summing to 25 s.", "r²SCAN+rVV10 single point with band energies (10 atoms, 30 k-points, bands at 19 k-points): 8 s on 4 vCPUs (AMD EPYC).", "r²SCAN+rVV10+SOC single point with band energies, 2 runs (10 atoms, 18 k-points): 12 s (bands at 13 k-points) and 14 s (with a search for the band edges over many further k-points) on 16 vCPUs (AMD EPYC).", "Together these used 23 vCPU-minutes."]}}